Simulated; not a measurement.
{"molecule": "SiCl4(PMe3)", "what": "The cross section and rate for the ionisation of tetrachloro(trimethylphosphine)silicon by electrons, with its polarisability, in the gas", "formula": "C3H9Cl4PSi", "ligands": {"PMe3": "trimethylphosphine"}, "about": "Each species is calculated as one molecule in vacuum, in its lowest form found. Molecules are chosen to fill series, and some have never been made.", "series": ["The ions of MCl4(PMe3), in the gas", "The ions of SiCl4L (L neutral), in the gas"], "method": {"structure": "The lowest form found of the neutral, a singlet, from starts that the learned potential OrbMol-v2 proposed. It was relaxed in ωB97X-D3(BJ), in PySCF.", "cross_section": "The binary-encounter-Bethe (BEB) model of Kim and Rudd (Phys. Rev. A 50, 3954), a formula with no fitted constant, on the binding and kinetic energies of Hartree–Fock orbitals from PySCF 2.15.1. Those are in def2-TZVP. The level with the largest share (95%) of the orbital that ωB97X-D3(BJ)'s ion lacks is moved to ωB97M-V's vertical ionisation energy, as is any that lies above that, and the others keep Hartree–Fock's energies, which are often too deep. The rates depend strongly on those levels, so they're rougher than the peak. It's the total over all the ions that a collision gives, but leaves out excitation followed by autoionisation. Orbitals of like energies are listed together. Atoms beyond Ne have that basis uncontracted, and SBKJC core potentials, after Huo and Kim (Chem. Phys. Lett. 319, 576). Ionisation from those cores is left out.", "on_G₀W₀'s_levels": "The same sum, on ωB97X-D3(BJ)'s orbitals in that basis, with their binding energies from PySCF's G₀W₀ (density-fitted, by analytic continuation), and with no level moved. Each estimates a band of the photoelectron spectrum, without spin–orbit coupling, though beyond about 20 eV a real band often breaks up into satellites. Levels that DFT puts deeper than 40 eV only keep DFT's energies, and are marked so. A level's make-up is Löwdin's, in the free atoms' orbitals.", "dipole_and_polarisability": "ωB97M-V without its VV10 term, in PySCF, with all electrons in x2c-TZVPPall and diffuse functions. The polarisability is the electronic part alone, from the dipole in small static fields."}, "checks_against_measurements": ["On 13 measured peak cross sections of main-group molecules (etchants, CO2 and halides of Si, Ga, Ge and Sn), BEB on Hartree–Fock's levels is off by a mean of 1.54 Å² (20.6%), and it misses the limits that were set beforehand (20% in values, 50% in their differences, and 85% of those with the right sign). Its mean signed error is -9.8%, and its largest is 3.71 Å². Its differences between related molecules are 38% off, and 10 of the 11 that are clearly not zero have the right sign. On those 13, BEB on G₀W₀'s levels is off by 22.7%, and misses the limits too. On 7 more (alcohols, oxides of nitrogen and C2H2), which are too few to judge, the two are off by 12.5% and 20.6%, or 16.1% and 19.5% with a rough value for SiMe4.", "The rates, and the cross sections away from the peak, aren't checked.", "On 240 measured photoelectron bands up to 20 eV, of 50 small closed-shell molecules with no metal (matched in order), G₀W₀ is off by a mean of 0.24 eV (1.6%) and at most 1.0 eV, which passes the limit of 3% that was set beforehand. On 58 measured first bands of closed shells, many with heavy atoms, G₀W₀ is off by a mean of 0.15 eV (1.3%) and at most 0.5 eV, which passes the limit of 3% that was set beforehand. Radicals' aren't checked.", "On 16 measured polarisabilities (of hydrides, halides, three metallocenes and OsO4), ωB97M-V is off by a mean of 0.31 Å³ (3.6%), which passes the limit of 6% that was set beforehand, as do its trends. It had no case like this one, so this counts as unchecked."], "vertical_ionisation_energy_eV": {"ωB97M-V": 9.44, "PBE0-D3(BJ)": 9.2, "r²SCAN-D4": 9.03, "B2GP-PLYP-D3(BJ)": 9.41}, "Hartree–Fock_orbitals_[binding_eV,kinetic_eV,electrons]": [[10.4, 25.3, 2, "moved to the ionisation energy"], [11.2, 25.3, 4], [12.2, 25.0, 4], [13.1, 23.1, 8], [13.9, 28.4, 4], [14.9, 21.8, 2], [15.3, 21.3, 4], [15.7, 27.6, 2], [16.2, 25.6, 4], [17.1, 23.8, 4], [17.5, 21.4, 2], [18.6, 18.9, 2], [21.3, 20.5, 2], [26.6, 33.6, 4], [28.4, 15.9, 2], [29.2, 23.1, 2], [29.6, 14.5, 4], [30.8, 11.9, 2], [306.4, 435.9, 6]], "BEB_cross_section_Å²": {"10 eV": 0.0956, "12 eV": 0.63, "15 eV": 3.08, "20 eV": 9.19, "30 eV": 18.0, "50 eV": 25.2, "70 eV": 26.5, "100 eV": 25.5, "200 eV": 19.7, "500 eV": 11.3, "1000 eV": 6.8}, "its_peak": {"eV": 71, "Å²": 26.5}, "BEB_rate_coefficient_for_Maxwellian_electrons_m³_per_s": {"kT = 2 eV": {"value": 4.9e-16, "with_the_methods'_highest_and_lowest_ionisation_energies": [4.9e-16, 5.5e-16]}, "kT = 3 eV": {"value": 4.5e-15, "with_the_methods'_highest_and_lowest_ionisation_energies": [4.5e-15, 4.8e-15]}, "kT = 5 eV": {"value": 3.2e-14, "with_the_methods'_highest_and_lowest_ionisation_energies": [3.2e-14, 3.3e-14]}, "kT = 10 eV": {"value": 1.8e-13, "with_the_methods'_highest_and_lowest_ionisation_energies": [1.8e-13, 1.8e-13]}}, "on_G₀W₀'s_levels": {"G₀W₀_levels_[binding_eV,kinetic_eV,electrons,make-up]": [[9.7, 25.6, 2, "48% Cl 3p, 29% P 3p"], [10.5, 25.5, 4, "99% Cl 3p"], [11.3, 25.3, 4, "96% Cl 3p"], [12.1, 23.2, 8, "94% Cl 3p"], [13.0, 29.2, 4, "56% C 2p"], [13.8, 22.0, 2, "50% Cl 3p"], [14.2, 21.5, 4, "69% Cl 3p"], [14.7, 28.2, 2, "59% C 2p, 38% H 1s"], [15.2, 25.7, 4, "55% C 2p, 32% H 1s"], [15.9, 24.0, 4, "56% C 2p, 28% H 1s"], [16.2, 21.5, 2, "45% C 2p, 24% H 1s"], [17.1, 19.1, 2, "37% Cl 3p"], [19.2, 21.2, 2, "25% C 2p, 21% P 3s"], [23.4, 34.5, 4, "52% C 2s, 35% H 1s"], [23.9, 15.7, 2, "86% Cl 3s"], [24.8, 14.6, 4, "84% Cl 3s"], [25.2, 22.8, 2, "34% C 2s, 20% P 3s"], [26.0, 11.9, 2, "64% Cl 3s"], [280.4, 435.5, 6, "99% C 1s", "DFT's"]], "BEB_cross_section_Å²": {"10 eV": 0.0436, "12 eV": 0.939, "15 eV": 4.48, "20 eV": 11.7, "30 eV": 21.7, "50 eV": 29.1, "70 eV": 30.2, "100 eV": 28.7, "200 eV": 22.0, "500 eV": 12.5, "1000 eV": 7.47}, "its_peak": {"eV": 68, "Å²": 30.2}, "BEB_rate_coefficient_for_Maxwellian_electrons_m³_per_s": {"kT = 2 eV": 6.8e-16, "kT = 3 eV": 6e-15, "kT = 5 eV": 4.1e-14, "kT = 10 eV": 2.2e-13}, "agreement": "Its first level, at 9.72 eV, is 3% above ωB97M-V's vertical ionisation energy. Its peak is 14% above that on Hartree–Fock's levels, and its rate at kT = 3 eV is 35% above theirs."}, "in_ωB97M-V": {"dipole_moment_D": 7.28, "mean_polarisability_Å³": 21.2}, "atoms_in_ωB97X-D3(BJ)_Å": "Si 0.000 0.000 0.000; Cl 0.700 -1.735 0.962; Cl 1.892 0.581 -0.687; Cl -0.768 0.859 1.749; Cl -1.289 -1.034 -1.288; C -0.456 1.969 -2.861; P -0.787 1.955 -1.083; C -0.043 3.474 -0.443; C -2.573 2.191 -0.924; H -0.838 2.895 -3.316; H -0.944 1.102 -3.326; H 0.627 1.896 -3.027; H 1.046 3.425 -0.575; H -0.441 4.351 -0.974; H -0.265 3.560 0.629; H -3.091 1.325 -1.359; H -2.888 3.108 -1.443; H -2.834 2.260 0.140", "run_times": ["ωB97X-D3(BJ) relaxations of a neutral species, with its vibrations, and its single points in four functionals and with spin–orbit coupling, and its ions at that structure, its Hartree–Fock orbitals and its dipole in small fields, in PySCF (18 atoms): 1,269 s on 8 vCPUs (AMD EPYC).", "ωB97X-D3(BJ) single points of a neutral and its cation, with the neutral's Hartree–Fock orbitals and G0W0 levels, in PySCF (18 atoms): 475 s on 8 vCPUs (Intel Xeon)."]}